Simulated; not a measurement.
{"formula": "PdPt2Cu9", "space_group": "P4/mmm", "property": "optical response and colour of a metal", "method": {"name": "r²SCAN", "program": "dft", "known_error": "In our tests on 21 metals, its reflectance near 633 nm missed the measured one by 4 percentage points in the median, but by 19 to 28 in copper, TiN and AuAl₂, and in an earlier test by 38 in VN."}, "notes": ["The spectrum is that of independent particles, without local fields or spin–orbit coupling. The free electrons' damping isn't calculated, but taken as 0.1 eV. The transitions between bands are smeared by 0.1 eV, and their lifetimes, which would smooth peaks and dips, are left out.", "A reflectance is a flat surface's at normal incidence, and the colour is that of its mirror reflection in daylight. They and ε are means over polarisations. The film is free-standing and has that mean ε, and the sunlight is AM1.5G. The sphere is far smaller than the wavelength, and a value for a range is a mean over photon energy.", "r²SCAN puts the filled d bands of Cu too high, so any transitions from them begin too low, in a true metal by some tenths of an eV.", "The lowest plasmon is taken as the first energy at which ε₁ rises through zero with an ε₂ under 2, or under 5 if that zero is sharp."], "structure": {"cell": {"a": 3.681, "c": 11.034}, "sites": [["Pd", "1a", 0, 0, 0], ["Pt", "2g", 0, 0, 0.333], ["Cu", "1c", 0.5, 0.5, 0], ["Cu", "2e", 0, 0.5, 0.5], ["Cu", "2h", 0.5, 0.5, 0.3326], ["Cu", "4i", 0, 0.5, 0.1662]], "relaxed_in": "r²SCAN", "starting_structure": "a calculated one from the Alexandria database"}, "values": {"unscreened_plasma_energy_of_free_electrons_eV": 6.61, "polarisation_of_plasmon_and_onset": "none, as they are those of the mean ε", "lowest_plasmon_eV": null, "interband_onset_eV": null, "reflectance_percent": {"450 nm": 56, "550 nm": 62, "633 nm": 66, "650 nm": 67}, "permittivity_at_633_nm": {"ε1": -11, "ε2": 18}, "interband_ε2": {"0.5 eV": 12, "0.75 eV": 13, "1 eV": 26, "1.25 eV": 29, "1.5 eV": 24, "2 eV": 17, "3 eV": 11, "5 eV": 5.0}, "plasmonic_quality_−ε1/ε2_at_633_nm": 0.61, "colour_CIELAB": {"L*": 83, "a*": 2, "b*": 5, "C*": 5}, "sunlight_absorbed_by_an_opaque_piece_percent": 32, "daylight_through_a_10_nm_film_percent": 27, "width_of_hyperbolic_range_eV": 0.0, "absorption_of_a_small_sphere_in_water_um2_per_um3": {"400 to 700 nm": 19, "700 to 1350 nm": 4.7}, "mean_interband_ε2_from_800_to_2500_nm": 21}, "ground_state": {"method": "r²SCAN", "program": "dft", "energy_above_hull_meV_per_atom": 2, "magnetic_order": "none"}, "notes_on_the_results": {"notes": ["The mean ε₁ first rises through zero at 7.76 eV, but with an ε₂ of 3.1 that is too damped to count as a plasmon. With such a loss a zero counts only if its width is under a fifth of its energy, and this one's width is 6.68 eV. The mean ε has no plasmon up to 24 eV.", "Up to 8 eV, the mean ε₂ of the transitions between bands has a local peak of 30 at 1.2 eV. It is already over 1 at 0.3 eV, the lowest energy that is looked at, so no onset is given.", "The absorption of a small sphere of it in water has no strong, clear peak between 0.5 and 5 eV, but rises to 79 μm² per μm³ by 5 eV. The sphere's plasmon needs ε₁ near −3.5 and a small ε₂."]}, "run_times": {"this_property": ["r²SCAN single point with independent-particle optics (12 atoms, 392 k-points, 177 bands, k·p interpolation between the k-points): 3.0 min on 4 vCPUs (AMD EPYC)."]}}